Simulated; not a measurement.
{"material": "amorphous Bi₅₈Al₃₄Nb₈ oxide", "family": "optical oxide films and glasses", "design": {"base": "Bi", "second": "Nb", "second_percent": 8, "third": "Al", "third_percent": 34, "fourth": null, "fourth_percent": 0}, "nominal_atomic_percent": {"Al": 13.18, "Bi": 22.48, "Nb": 3.1, "O": 61.24}, "method": "One cell of this glass, which learned potentials quenched from the melt and DFT then relaxed. One cell's values scatter about the glass's. Springs kept the hot anions from pairing. So fast a quench leaves more disorder than a real glass has, and the composition may really crystallise or unmix. VASP then calculated the cells in r²SCAN+rVV10 at one k-point, without spin. A cell counts as relaxed if no force is over 0.15 eV/Å. A learned potential proposes how the ions follow a strain or a field, and directions in which it slides are pinned. That can leave one cell's modulus a fifth too high. The moduli are Voigt's averages, an upper bound. Neighbours are counted within 1.32 times the cation's usual distance to its three nearest anions, and their means are over the cations. The mean bond length averages each kind of bond's median. The formation energy is from the elements' crystals and molecules, whose runs had their own cutoff and k-meshes, with no correction. The electrons' responses are plain r²SCAN's. ε∞ and the Born charges are from our DFT code, by perturbation theory on a 3×3×3 mesh, and the ions' part of κ from its r²SCAN+rVV10 forces at one k-point. For the charges and the ions' part, our DFT code first relaxed each cell's atoms and volume again, in r²SCAN+rVV10. ε∞, the other values and any relaxed structure shown are of the cells as VASP had relaxed them. The spectrum is VASP's, of independent electrons on a 2×2×2 mesh, with the empty bands raised by HSE06's shift. Tauc's line is fitted where α is 30,000 to 200,000 per cm, and no gap is given where it ends well below the cells' lowest transitions. The index is at 633 nm, from our DFT code's ε∞, with that spectrum's dispersion.", "check_against_measurements": {"summary": "Against measurements on dense films and bulk glasses of oxides and oxynitrides, this method's mean error, and its root-mean-square error in a change, were: density 1% low and 5% (45 cases); Young's modulus 18% low and 21% (29 cases); index 1% high and 3% (34 cases); dielectric constant κ 3% low and 37% (76 cases); Tauc gap 13% low and 23% (31 cases, and 1 with no value). Over amorphous materials of all sorts, they were 1% high and 2% for 50 bond lengths, and 1% high and 13% for 53 coordination numbers. No formation energy or thermal conductivity was compared. Those cases had ε∞, the Born charges and the forces from VASP, so the index and κ with our DFT code's haven't been compared with measurements.", "properties": {"density": {"bar": "met", "least_change_taken_as_resolved": "12%"}, "Young's modulus": {"bar": "missed, with an error in a change of 21% (23% among films), against a bar of 11% and 64% for predicting no change", "least_change_taken_as_resolved": "26%"}, "refractive index": {"bar": "missed, with an error in a change of 4.1% among films, against a bar of 3.5% and 19% for predicting no change", "least_change_taken_as_resolved": "7%"}, "dielectric constant κ": {"bar": "missed, with an error in a change of 37% (45% among films), against a bar of 15% and 90% for predicting no change", "least_change_taken_as_resolved": "57%"}, "Tauc gap": {"bar": "missed, with an error in a change of 23%, against a bar of 9% and 39% for predicting no change", "least_change_taken_as_resolved": "26%"}, "mean bond length": {"bar": "missed, with an error in a change of 2.7% among films, against a bar of 2% and 22% for predicting no change", "least_change_taken_as_resolved": "4%"}, "mean coordination number": {"bar": "missed, with an error in a change of 13% (15% among films), against a bar of 10% and 69% for predicting no change", "least_change_taken_as_resolved": "17%"}}}, "atoms_in_the_cell": {"Al": 13, "Bi": 22, "Nb": 3, "O": 60}, "density_g_per_cm3": 6.755, "youngs_modulus_gpa": 59.16, "mean_coordination": 4.816, "mean_bond_length_angstrom": 2.096, "formation_energy_ev_per_atom": -2.094, "static_dielectric_constant": 21.352, "refractive_index": 2.165, "tauc_gap_ev": 3.628, "bulk_modulus_gpa": 50.82, "shear_modulus_gpa": 22.65, "electronic_dielectric_constant": 4.423, "hse06_gap_between_levels_at_gamma_ev": 3.4, "failures": [], "structure_from_the_learned_potential": {"cubic_cell_side_angstrom": 11.603, "positions_angstrom": {"Al": [[6.888, 10.204, 8.674], [8.096, 11.417, 11.348], [6.113, 7.567, 0.876], [1.101, 6.012, 4.273], [5.218, 2.735, 11.052], [4.283, 5.75, 0.195], [9.466, 10.666, 7.181], [6.74, 1.69, 2.024], [2.839, 3.842, 5.729], [9.481, 4.48, 7.697], [3.687, 9.603, 7.955], [4.22, 10.512, 5.533], [2.775, 7.078, 2.006]], "Bi": [[11.566, 6.209, 1.02], [0.969, 10.087, 5.223], [0.883, 10.961, 9.049], [4.265, 11.028, 11.449], [9.2, 4.364, 3.912], [3.863, 1.132, 3.399], [6.661, 10.133, 2.499], [9.719, 8.676, 10.139], [2.567, 7.764, 10.19], [6.465, 4.683, 6.624], [10.878, 2.105, 10.621], [3.513, 6.942, 6.258], [10.219, 7.466, 6.298], [10.086, 1.393, 2.349], [2.448, 3.227, 0.571], [7.837, 1.889, 8.957], [6.308, 7.249, 9.033], [0.597, 10.159, 0.887], [7.759, 4.969, 0.206], [5.276, 4.361, 3.288], [4.069, 1.669, 7.652], [7.144, 0.794, 5.534]], "Nb": [[1.138, 4.546, 8.483], [8.872, 7.69, 2.719], [11.029, 1.99, 6.018]], "O": [[3.505, 3.094, 2.434], [3.309, 2.135, 5.764], [6.073, 2.827, 9.552], [4.177, 11.225, 7.174], [1.332, 7.844, 1.301], [7.961, 8.821, 8.887], [0.47, 2.748, 7.329], [5.556, 11.292, 4.741], [10.793, 2.857, 0.996], [0.503, 0.559, 5.454], [8.699, 5.532, 2.007], [1.68, 9.948, 7.209], [9.25, 10.142, 11.452], [0.392, 0.411, 11.307], [3.883, 1.569, 11.215], [10.131, 9.58, 5.989], [6.935, 11.352, 9.999], [6.047, 1.848, 6.904], [2.884, 10.707, 4.475], [2.744, 4.412, 7.446], [4.234, 8.932, 6.199], [11.539, 5.703, 2.983], [6.145, 9.378, 0.622], [1.192, 3.428, 9.947], [1.458, 6.083, 9.476], [1.441, 4.481, 5.002], [9.29, 6.957, 4.417], [8.791, 1.382, 10.883], [2.964, 10.26, 9.527], [10.279, 10.263, 8.697], [7.125, 4.665, 4.601], [7.645, 10.883, 7.183], [5.853, 2.215, 3.602], [9.54, 3.438, 6.247], [7.406, 7.098, 11.201], [9.057, 3.635, 9.172], [2.62, 10.633, 1.077], [9.804, 0.77, 6.82], [2.593, 6.793, 3.689], [8.249, 5.686, 7.321], [11.061, 5.226, 7.888], [4.31, 7.432, 1.255], [10.143, 7.761, 1.295], [7.713, 0.21, 1.462], [5.507, 6.557, 6.889], [3.139, 7.886, 8.198], [5.9, 5.622, 0.953], [2.639, 5.54, 0.994], [10.686, 2.429, 4.097], [8.326, 2.469, 2.724], [6.997, 7.665, 2.446], [4.362, 4.607, 5.195], [8.836, 9.495, 2.999], [4.101, 4.097, 11.146], [0.512, 9.354, 10.484], [5.4, 9.263, 8.697], [0.48, 7.242, 5.418], [6.36, 2.839, 0.769], [5.263, 0.381, 1.869], [4.527, 6.733, 10.335]]}}, "structure_relaxed_by_dft": {"cubic_cell_side_angstrom": 11.5, "positions_angstrom": {"Al": [[6.862, 10.158, 8.596], [8.129, 11.334, 11.247], [6.029, 7.559, 0.725], [0.975, 6.028, 4.383], [5.207, 2.902, 10.921], [4.266, 5.832, 0.4], [9.364, 10.548, 7.154], [6.709, 1.675, 1.977], [2.835, 3.78, 5.614], [9.39, 4.321, 7.531], [3.607, 9.412, 7.874], [4.061, 10.401, 5.481], [2.777, 7.091, 2.202]], "Bi": [[0.065, 6.155, 1.052], [0.865, 9.724, 5.25], [0.736, 10.663, 8.975], [4.308, 10.977, 11.342], [9.157, 4.307, 3.894], [3.749, 0.983, 3.296], [6.645, 10.017, 2.488], [9.409, 8.353, 10.188], [2.39, 7.637, 10.034], [6.348, 4.591, 6.513], [10.891, 2.207, 10.36], [3.474, 6.803, 6.199], [9.93, 7.336, 6.4], [10.064, 1.404, 2.204], [2.437, 3.253, 0.492], [7.778, 1.883, 8.859], [5.95, 7.275, 8.844], [0.617, 10.049, 0.911], [7.814, 4.978, 0.161], [5.277, 4.261, 3.141], [3.854, 1.68, 7.549], [7.019, 0.829, 5.45]], "Nb": [[1.098, 4.639, 8.06], [8.854, 7.637, 2.738], [10.93, 1.842, 5.992]], "O": [[3.416, 3.038, 2.371], [3.236, 2.062, 5.554], [6.164, 3.077, 9.494], [3.853, 11.1, 7.115], [1.407, 7.863, 1.38], [7.805, 8.687, 8.786], [0.404, 2.743, 7.299], [5.413, 11.174, 4.686], [10.807, 2.925, 0.888], [0.485, 0.331, 5.771], [8.728, 5.517, 1.997], [1.681, 9.393, 7.22], [9.098, 9.934, 11.443], [0.388, 0.292, 11.034], [3.885, 1.715, 11.025], [10.06, 9.496, 5.962], [6.946, 11.322, 9.917], [5.905, 1.786, 6.911], [2.77, 10.561, 4.362], [2.895, 4.121, 7.39], [4.146, 8.816, 6.129], [11.471, 5.59, 3.014], [5.984, 9.385, 0.573], [1.016, 4.003, 9.779], [1.405, 6.417, 8.472], [1.356, 4.598, 5.298], [9.134, 6.789, 4.432], [8.884, 1.359, 10.742], [2.828, 9.76, 9.528], [10.106, 10.068, 8.689], [7.066, 4.577, 4.487], [7.558, 10.785, 7.093], [5.814, 2.109, 3.55], [9.301, 3.229, 6.135], [7.534, 7.112, 11.095], [9.239, 3.514, 9.086], [2.655, 10.662, 1.129], [9.657, 0.765, 6.907], [2.455, 6.855, 3.872], [8.118, 5.508, 7.278], [10.851, 5.249, 7.43], [4.399, 7.292, 1.683], [10.156, 7.74, 1.339], [7.728, 0.242, 1.449], [5.565, 6.55, 6.597], [3.672, 7.571, 8.297], [5.971, 5.604, 0.929], [2.607, 5.559, 1.145], [10.754, 2.237, 4.069], [8.307, 2.473, 2.684], [7.026, 7.712, 2.288], [4.268, 4.612, 5.007], [8.84, 9.429, 3.126], [4.086, 4.281, 11.029], [0.464, 9.061, 10.46], [5.328, 9.375, 8.59], [0.278, 7.255, 5.429], [6.314, 2.878, 0.781], [5.247, 0.363, 1.736], [4.717, 7.15, 10.748]]}}, "run_times": ["r²SCAN response to a field in our DFT code, 8 runs (98 atoms): 27 to 35 s each on one H100.", "r²SCAN+rVV10 relaxation in our DFT code, 4 runs (98 atoms): 75 to 188 s each on 8 vCPUs (AMD EPYC, Intel Xeon).", "r²SCAN+rVV10 force constants in our DFT code, along moves proposed by the learned potential PET-MAD-S 1.6, 4 runs (98 atoms): 170 to 249 s each on 8 vCPUs (AMD EPYC)."]}